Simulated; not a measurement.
{"film": "NiSi", "face": "NiSi(111)", "precursor": "Ni(CH2CHCH2)2", "co_reactants": ["Si3H8"], "about": "A calculated cycle of thermal atomic layer deposition (ALD), in growth on one face of the film itself, so it says nothing of nucleation on another material. Its values are calculated, and use a measurement only where they say so. The precursor and the process may never have been tried, and volatility wasn't calculated. * marks an adsorbed species, (g) a gas and (s) a solid. Formulas show which atoms are joined, and no multiple bonds.", "caveat": "In rev-vdW-DF2's tests of this slab with Cl, CO and an adatom, a finer k-mesh than the energies' moved an energy of adsorption by up to 0.01 eV (0.8%), a wider cell (where the site was the same) by 0.009 eV (0.7%), and more held layers by 0.03 eV (2.3%), where the percentages are of those energies' mean size.", "series": ["Thermal ALD on NiSi(111) with Si3H8, in which the metal's precursor changes", "Thermal ALD on NiSi(111) from Ni(CH2CHCH2)2, in which the co-reactant changes", "Thermal ALD from Ni(CH2CHCH2)2 and Si3H8, in which the film or its face changes"], "conditions": "Ni(CH2CHCH2)2 at 10 Pa for 2 s, then Si3H8 at 100 Pa for 10 s, each followed by 5 s in vacuum.", "method": {"slab": "The slab was cut from the crystal at rev-vdW-DF2's lattice (a = 5.156, b = 3.364, c = 5.600 Å), and is 8.2 Å thick, with its lowest 57% of atoms held and Ni and Si outermost. In rev-vdW-DF2 it had the lowest surface energy, by only 1 to 3%, of 39 endings of 9 low-index faces that aren't polar, each in its smallest cell, at chemical potentials midway between those of the film's equilibria with its two neighbouring solids.", "dft": "Plane-wave PAW DFT in our DFT code. Each adsorbed fragment and each step was calculated alone on a slab about 11 to 14 Å wide. Learned potentials proposed poses and paths, and rev-vdW-DF2 gave the structures and the adsorbates' harmonic vibrations. r²SCAN+rVV10, optB88-vdW and RPBE are single points on those. optB88-vdW is close kin to rev-vdW-DF2, so their agreement shows little. RPBE has no dispersion, and can leave a molecule unbound on those structures, which acts as a false barrier to its landing, so its kinetics means little for bulky precursors.", "network": "The steps were listed by rule: the loss of each ligand, the scissions of small fragments, chosen transfers of H and of ligands, and the ways to volatile products. A step outside that list may be faster. A metal complex or silane that any of our cycles doses is taken only in the pose in which it lands, even where a step makes it on the face. Some have a form that is lower by 0.2 to about 2 eV, so such a step can be far too slow. A larger ligand breaks down only by the one or two routes that a rough search with the learned potential PET-MAD found easiest, and takes H in one order. That choice matters: for one Ru precursor, adding other cycles' carbon fragments cut the growth 7 to 600 times, and the precursor's own deposition thousands of times.", "rates": "Harmonic transition-state theory, on the adsorbates' own modes less a saddle's lowest, with those under 50 cm⁻¹ raised to that, and ideal gases with their full entropy. There's no tunnelling, and equivalent paths count once. Diffusion and a molecule's landing in its adsorbed state are assumed to have no barrier. An atom joins or leaves a solid, with no barrier, as a bare adatom. On a flat face a lone one usually lies well above the solid, so the last ligand may leave more easily at a real step or island. A metal atom can also do so with one of the face's O, as at a kink, and in a further run with one halogen. Either can give etching, which may or may not be real. Where DFT's layers of a compound film's own elements, or of Al or Zn, gather into islands, atoms also pass straight between those and the solids, which can speed etching as well as growth, though a step's values are a lone adatom's. Other atoms first have to leave theirs.", "simulation": "Our own mean-field rate equations, with 15 sites a nm² and nothing fitted to measurements, ran from the clean face for up to 100 cycles. Residues can go on building up for thousands, so even a growth that isn't marked as still changing may later fall, or stop. By-products never return, one with a metal, Si or B but no C or H leaves no faster than its vapour pressure in that functional allows (where it isn't also a reactant, and the calculated solids and 100 Pa of O2 can make it up; RPBE's is often many powers of ten above the others', and can give false etching), and the face keeps its structure. In a cycle, residues stay on top and block the face, and a solid that their chemical potentials favour is only noted. The precursor was also run by itself, on the steps that all its cycles on this face share, and once more with its metal's carbides, nitrides, oxides and phosphides free to grow and one atomic layer of the film within reach. Any carbon of its own can also become graphite, with no barrier, in a third such run, and in no other. In those three its own O, and its N except on a nitride, are crowded as its other fragments are. No other solid has a surface of its own, so the model can miss the growth of an oxide that ends a real window. The cycles ended sooner only where they repeated exactly, or were very slow to integrate. Any others are marked as still changing if their deposit varied by over 5% plus 0.005 atoms a nm² in the last 30, unless they swing. A swing's mean can depend on the time steps. The metal and each calculated compound of the film's two elements can grow, with no barrier to nucleation or to mixing, though a bare metal atom reaches a compound only through its pure solid, and one atomic layer of the earlier film can react in each cycle, or in the whole of a reactant's run by itself. Many windows rest on that depth. Si or B that nothing takes up stays adsorbed, so its dose limits itself by assumption. Bare foreign adatoms that are under 1e-20 a site name no solid, unless the face also holds islands of them, or bare carbon chains.", "crowding": "A fragment's binding weakens as in DFT's layers of it, or of one with the same two or more atoms other than H, and steeply beyond the densest, which a small cell can make too sharp for a large ligand. Any other, and NH3, is raised by the layer's spreading pressure times its van der Waals footprint, and if it's volatile by at most its binding. Any attraction in DFT's layers is left out, unless single atoms gather into islands. A gas with a calculated vapour pressure counts as volatile above 1e-4 Pa, a sharp switch that can itself start or stop the growth. Only this cycle's own layers lend their curves, so another cycle on this face may crowd the same fragment differently. A molecule that may lie on top of the layer takes almost no room, so one that evaporates slowly can pile up past a layer. A metal complex's saddle is raised as its reactants are, and any other by the mean of its two sides. There are no hydrogen bonds between unlike species, so NH3 and H2O are hindered too much. In 5678 of our rev-vdW-DF2 calculations of a fragment or a saddle in a layer of another, made after this rule was chosen, the mean rise was 0.52 eV, and 0.80 eV by this rule, whose mean error was 0.50 eV (77% of the rises' mean size). 40% of those layers were of O, CO, Cl or F, and 75% on pure metals. A full layer can jam, since a step's products need their whole size in it, which can give a false lack of growth. Growth can be very sensitive to those sizes: making one residue 7% smaller cut one cycle's a hundredfold, and giving fragments that differ only in H their own sizes, in place of one, moved some onsets by over 200 K, in several functionals alike. The model also assumes that H crowds only H, that bare metal atoms crowd only each other, that a co-reactant's own O, N, halogen, Si, B, Al or Zn species crowd only each other (but for O beside a halide or oxide precursor), and that all the rest crowd each other. In DFT's layers those groups do crowd each other. The assumption stands in for a real layer's defects and for reactions on top of it, so the groups' amounts can add up to more than a real face holds. One further run has a single group. Where a layer was calculated in two cells, and its lone fragment binds more strongly in the wider one than in the narrower, that gain is left out, as is any smaller repulsion."}, "checks_against_measurements": ["This model missed our pass mark against published processes (70% of each outcome right, and temperatures within 50 K, better than guessing their median and 75% in order). So did an earlier version, whose cases guided its changes. It ran at its own doses, on flat faces, and is fitted to no case, but wasn't built blind to any. Growth counted, self-limited or not, at any temperature that the paper tried, unless one foreign solid stayed favoured. The figures are rev-vdW-DF2's. Its new cases are too few for a pass. Of 6 processes that grew the metal, it grew it in 3, but all of those are just old cases with one more dose. In 6 that grew an oxide or a nitride, it grew no metal, but nothing else either. For 7 precursors, its temperatures of decomposition were a mean 219 K from the published ones (42% of the absolute temperature; +162 K with its sign), or 120 K (23%; +40 K) if their carbon can become graphite, against 85 K for guessing their median. Many of the published ones are only upper bounds, and one is disputed. On the old cases, which are no test of the changes, it grew the metal in 19 of the 24 that did (RPBE in 4, and rev-vdW-DF2 in 2 if every adsorbate crowds every other), and wrongly in 3 of the 11 that didn't. It was off by 78 K (16%; +58 K) in 18 lowest reported temperatures of growth, against 47 K for guessing, and by 267 K (50%; +255 K) in 8 of decomposition, or 126 K (24%; +37 K) with graphite, against 86 K. Temperatures outside 50 to 650 °C count as those ends, and without graphite 9 of the 15 precursors didn't decompose below 650 °C. Most of the processes that grew the metal burn the ligands of Ru, Rh or Ir, and none confirms the model's growth from a chloride, or of a silicide or an aluminide.", "Against the tabulated enthalpies of 26 whole reactions of 12 precursors (halides, carbonyls and RuO₄), for each molecule of precursor, the mean absolute error was 1.57 eV (47% of the mean size) in rev-vdW-DF2, 1.59 (47%) in r²SCAN+rVV10, 1.94 (57%) in optB88-vdW and 1.76 (52%) in RPBE. Every one was too far uphill in every method, so the methods' spread doesn't show this error. VASP repeated three of them in all but RPBE, and was a further 0.05 to 0.36 eV uphill (2% to 13% of the error). In rev-vdW-DF2, 93 differences between them of over 0.3 eV (5.1 on average) were 15% off, and 95% had the right sign. So rev-vdW-DF2 missed our pass mark (0.5 eV and 15%). For 3 that burn two precursors' ligands, the mean absolute error was 5.53 eV (8.9% of the mean size) in rev-vdW-DF2, 4.46 (7.1%) in r²SCAN+rVV10, 5.67 (9.1%) in optB88-vdW and 4.88 (7.8%) in RPBE. So rev-vdW-DF2 missed our pass mark (the same).", "Against 15 barriers of small molecules on Ru, Rh, Ir and NiAl, derived from measurements (three are those of functionals that match molecular beams, one of them RPBE), the mean absolute error was 0.41 eV (46% of the mean size) in rev-vdW-DF2, 0.50 (55%) in r²SCAN+rVV10, 0.35 (39%) in optB88-vdW and 0.16 (18%) in RPBE. On average rev-vdW-DF2 put the 7 from the gas 0.56 eV (77%) too low, the 5 splittings on the surface 0.29 eV (31%) too low and the 3 recombinations 0.28 eV (22%) too high. In rev-vdW-DF2, 29 differences between them of over 0.2 eV (0.87 on average) were 58% off, and 86% had the right sign. So rev-vdW-DF2 missed our pass mark (0.2 eV and 25%, with differences under 50% off and 85% right in sign). RPBE met it. Trends between faces are barely tested. No measured case had a halogen, a precursor or a large ligand, or was on Mo or a silicide.", "Against 9 binding energies of H, O and small molecules on Ru, Rh and Ir, derived from measurements, the mean absolute error was 0.33 eV (29% of the mean size) in rev-vdW-DF2, 0.49 (43%) in r²SCAN+rVV10, 0.33 (29%) in optB88-vdW and 0.29 (25%) in RPBE. In rev-vdW-DF2, all of them were too strong. RPBE's error is mostly that of NH₃ and two alkanes, which it binds too weakly or not at all. In rev-vdW-DF2, 7 differences between them of over 0.2 eV (0.61 on average) were 25% off, and 100% had the right sign. So rev-vdW-DF2 missed our pass mark (0.2 eV and 25%, with differences under 50% off and 85% right in sign). Trends between faces are barely tested. No measured case had a halogen, a precursor or a large ligand, or was on Mo or a compound."], "this_network": {"fragments": 43, "steps": {"with a saddle": 60, "with no saddle on their lowest proposed path": 1}, "layers": 11}, "how_steps_are_given": "Each functional's list is the reaction energy and the barrier (electronic, in eV), and log10 of the rate constant per second at 200, 300 and 400 °C. All are for the bare face, and count from reactants that lie apart, so crowding changes them. A rate is the constant times each reactant's coverage, and a landing's is for one site at its dose's pressure. The bonds and the prefactor are rev-vdW-DF2's, and the prefactor goes with the electronic barrier at 300 °C. The lists of fastest steps rank only scissions, chosen transfers and desorption, and not additions or most other reverse steps, which may be faster.", "cycle": {"simulation": "rev-vdW-DF2's at 300 °C", "outcome": "growth, off the film's composition, with solid C favoured; the deposit rises steeply with a longer dose of Ni(CH2CHCH2)2, to several layers", "its last cycle's balance for each Ni atom, to two figures, without traces but with side reactions, which an endless supply of gas can make huge": "Ni(CH2CHCH2)2(g) + 0.67 Si3H8(g) → NiSi2(s) + 3 C2H2(g) + 4.7 H2(g)", "route": "One closed route along that cycle's net flows, for one unit of NiSi2. Others run beside it, so its net reaction needn't be the balance.", "net": {"reaction": "Ni(CH2CHCH2)2(g) + 2/3 Si3H8(g) → NiSi2(s) + 3 C2H2(g) + 14/3 H2(g)", "electronic energy, and free energy at 200, 300 and 400 °C with each gas at 1 bar, in eV": {"rev-vdW-DF2": [4.66, 0.35, -0.4, -1.17], "r²SCAN+rVV10": [5.1, 0.79, 0.04, -0.72], "optB88-vdW": [4.78, 0.47, -0.28, -1.05], "RPBE": [4.76, 0.45, -0.3, -1.07]}, "agreement": "The functionals disagree on the sign at 300 °C, where they differ by up to 0.44 eV, or 173% of its mean size.", "by_other_methods": {"about": "Enthalpy at 298 K, partly from measurement. The gases and the solid's free atoms are in each method, in Gaussians, with rev-vdW-DF2's vibrations. The atoms condense by their elements' measured enthalpies of sublimation (CRC Handbook, 2000), and a compound forms from its elements in rev-vdW-DF2. It has no spin–orbit coupling, whose lowering of a heavy atom would put deposition further downhill. No rate or simulation uses it. Against the tabulated enthalpies of 12 reductions of gaseous halides and oxides by H₂, the mean absolute error was 0.46 eV (20% of the mean size) in ωB97M-V, 0.55 (23%) in ωB97M(2) and 0.35 (15%) in CCSD(T). So ωB97M-V missed our pass mark (0.5 eV and 15%). On the 26 reactions by which the slabs' methods were checked, the mean absolute error was 0.72 eV (21% of the mean size) in ωB97M-V, 0.85 (25%) in ωB97M(2) and 0.32 (9.4%) in CCSD(T). On the 3 that burn ligands, the mean absolute error was 1.68 eV (2.7% of the mean size) in ωB97M-V, 1.68 (2.7%) in ωB97M(2) and 0.32 (2.1%) in CCSD(T) (on the 1 that gave a value). No scored case had Rh or Ir. The double hybrid ωB97M(2) can break down on Ni and Co complexes: it gives 4.0 eV for Ni(CO)4 → Ni + 4 CO, over twice CCSD(T)'s 1.9. No scored case had Co.", "enthalpy_at_25_°C_eV": {"CCSD(T)": 3.58, "ωB97M-V": 3.21, "ωB97M(2)": 4.79}}}, "doses": [{"dose": "Ni(CH2CHCH2)2", "sum": "Ni(CH2CHCH2)2(g) + 2 Si* → NiSi2(s) + 3 C2H2(g) + 2 H2(g)", "steps": [{"step": "Ni(CH2CHCH2)2(g) → Ni(CH2CHCH2)2*", "rev-vdW-DF2": [-3.2, 0.0, 3.8, 3.8, 3.8], "r²SCAN+rVV10": [-3.56, 0.0, 3.8, 3.8, 3.8], "optB88-vdW": [-3.25, 0.0, 3.8, 3.8, 3.8], "RPBE": [-1.78, 0.0, 3.8, 3.8, 3.8]}, {"step": "Ni(CH2CHCH2)2* → Ni(CH2CHCH2)* + CH2CHCH2*", "rev-vdW-DF2": [-1.67, 0.6, 6.6, 7.7, 8.4], "r²SCAN+rVV10": [-1.85, 0.63, 6.3, 7.4, 8.1], "optB88-vdW": [-1.61, 0.67, 5.8, 7.0, 7.8], "RPBE": [-1.55, 0.82, 4.3, 5.7, 6.7], "bonds_at_the_saddle": "Ni–C 2.45 Å", "log10_prefactor": 12.9}, {"step": "Ni(CH2CHCH2)* → Ni* + CH2CHCH2*", "rev-vdW-DF2": [-0.61, 0.9, 2.8, 4.4, 5.6], "r²SCAN+rVV10": [-0.73, 0.92, 2.5, 4.3, 5.5], "optB88-vdW": [-0.56, 0.96, 2.1, 3.9, 5.2], "RPBE": [-0.5, 1.05, 1.2, 3.1, 4.5], "bonds_at_the_saddle": "Ni–C 3.09 Å", "log10_prefactor": 12.3}, {"step": "CH2CHCH2* → CH2CHCH* + H*", "times": "2", "rev-vdW-DF2": [0.37, 1.31, 1.2, 3.3, 4.8], "r²SCAN+rVV10": [0.28, 1.34, 0.8, 3.0, 4.6], "optB88-vdW": [0.37, 1.38, 0.4, 2.6, 4.2], "RPBE": [0.34, 1.39, 0.3, 2.6, 4.2], "bonds_at_the_saddle": "C–H 1.76 Å", "log10_prefactor": 14.8}, {"step": "CH2CHCH* → CHCHCH* + H*", "times": "2", "rev-vdW-DF2": [-0.31, 0.84, 5.8, 7.1, 8.0], "r²SCAN+rVV10": [-0.37, 0.89, 5.2, 6.6, 7.6], "optB88-vdW": [-0.37, 0.87, 5.4, 6.8, 7.7], "RPBE": [-0.31, 0.9, 5.1, 6.5, 7.5], "bonds_at_the_saddle": "C–H 1.58 Å", "log10_prefactor": 14.4}, {"step": "CHCHCH* → C2H2* + CH*", "times": "2", "rev-vdW-DF2": [0.18, 1.6, -3.5, -0.6, 1.4], "r²SCAN+rVV10": [0.06, 1.6, -3.4, -0.6, 1.4], "optB88-vdW": [0.27, 1.67, -4.2, -1.2, 0.9], "RPBE": [0.25, 1.78, -5.3, -2.2, 0.1], "bonds_at_the_saddle": "C–C 2.24 Å", "log10_prefactor": 13.5}, {"step": "2 CH* → C2H2*", "rev-vdW-DF2": [-0.19, 1.48, -3.1, -0.3, 1.6], "r²SCAN+rVV10": [-0.15, 1.59, -4.2, -1.2, 0.9], "optB88-vdW": [-0.2, 1.5, -3.3, -0.5, 1.5], "RPBE": [-0.3, 1.45, -2.7, 0.0, 1.9], "bonds_at_the_saddle": "C–C 2.11 Å", "log10_prefactor": 12.7}, {"step": "C2H2* → C2H2(g)", "times": "3", "rev-vdW-DF2": [2.81, 2.81, -11.8, -6.8, -3.2], "r²SCAN+rVV10": [3.17, 3.17, -15.7, -9.9, -5.9], "optB88-vdW": [2.72, 2.72, -10.8, -5.9, -2.5], "RPBE": [2.24, 2.24, -5.7, -1.7, 1.1], "log10_prefactor": 18.0}, {"step": "2 H* → H2*", "times": "2", "rev-vdW-DF2": [1.15, 1.33, -0.4, 2.0, 3.7], "r²SCAN+rVV10": [1.43, 1.52, -2.3, 0.4, 2.3], "optB88-vdW": [1.15, 1.39, -1.0, 1.5, 3.2], "RPBE": [1.08, 1.35, -0.6, 1.8, 3.5], "bonds_at_the_saddle": "H–H 0.88 Å", "log10_prefactor": 13.7}, {"step": "H2* → H2(g)", "times": "2", "rev-vdW-DF2": [0.07, 0.07, 10.9, 10.9, 10.8], "r²SCAN+rVV10": [0.06, 0.06, 11.0, 11.0, 10.9], "optB88-vdW": [0.08, 0.08, 10.7, 10.7, 10.7], "RPBE": [-0.02, 0.0, 11.8, 11.6, 11.4], "log10_prefactor": 11.5}, {"step": "Ni* → Ni(s)", "reaction_energy_eV": {"rev-vdW-DF2": 0.51, "r²SCAN+rVV10": 0.51, "optB88-vdW": 0.49, "RPBE": 0.59}}, {"step": "1/2 Ni(s) + Si* → 1/2 NiSi2(s)", "times": "2", "reaction_energy_eV": {"rev-vdW-DF2": -0.02, "r²SCAN+rVV10": 0.07, "optB88-vdW": -0.04, "RPBE": 0.0}}]}, {"dose": "Si3H8", "sum": "2/3 Si3H8(g) → 8/3 H2(g) + 2 Si*", "steps": [{"step": "Si3H8(g) → Si3H8*", "times": "2/3", "rev-vdW-DF2": [-0.6, 0.0, 4.9, 4.9, 4.8], "r²SCAN+rVV10": [-0.63, 0.0, 4.9, 4.9, 4.8], "optB88-vdW": [-0.67, 0.0, 4.9, 4.9, 4.8], "RPBE": [0.28, 0.28, -2.0, -1.3, -0.8]}, {"step": "Si3H8* → SiH3SiHSiH3* + H*", "times": "2/3", "note": "Its lowest proposed path had no saddle. Any further barrier is the height of a pose on that path over the lowest one.", "rev-vdW-DF2": [-1.34, 0.0, 13.0, 13.1, 13.1], "r²SCAN+rVV10": [-1.53, 0.0, 13.0, 13.1, 13.1], "optB88-vdW": [-1.34, 0.0, 13.0, 13.1, 13.1], "RPBE": [-1.32, 0.0, 13.0, 13.1, 13.1], "log10_prefactor": 13.1}, {"step": "SiH3SiHSiH3* → SiH3SiH* + SiH3*", "times": "2/3", "rev-vdW-DF2": [-0.57, 0.48, 7.6, 8.5, 9.1], "r²SCAN+rVV10": [-0.66, 0.5, 7.4, 8.3, 9.0], "optB88-vdW": [-0.52, 0.57, 6.6, 7.7, 8.4], "RPBE": [-0.53, 0.72, 5.1, 6.4, 7.3], "bonds_at_the_saddle": "Si–Si 3.07 Å", "log10_prefactor": 12.7}, {"step": "SiH3SiH* → SiH3* + SiH*", "times": "2/3", "rev-vdW-DF2": [-1.04, 0.27, 9.8, 10.2, 10.6], "r²SCAN+rVV10": [-1.26, 0.15, 11.1, 11.3, 11.5], "optB88-vdW": [-0.92, 0.38, 8.6, 9.3, 9.7], "RPBE": [-0.97, 0.39, 8.5, 9.2, 9.7], "bonds_at_the_saddle": "Si–Si 2.51 Å", "log10_prefactor": 12.6}, {"step": "SiH3* → SiH2* + H*", "times": "4/3", "rev-vdW-DF2": [-0.44, 0.41, 8.4, 9.1, 9.5], "r²SCAN+rVV10": [-0.56, 0.31, 9.4, 9.9, 10.3], "optB88-vdW": [-0.39, 0.54, 7.0, 7.9, 8.6], "RPBE": [-0.4, 0.5, 7.4, 8.2, 8.8], "bonds_at_the_saddle": "Si–H 2.18 Å", "log10_prefactor": 12.6}, {"step": "SiH2* → SiH* + H*", "times": "4/3", "rev-vdW-DF2": [-0.92, 0.3, 9.6, 10.0, 10.4], "r²SCAN+rVV10": [-1.16, 0.25, 10.1, 10.5, 10.8], "optB88-vdW": [-0.81, 0.41, 8.3, 9.0, 9.5], "RPBE": [-0.87, 0.34, 9.1, 9.6, 10.0], "bonds_at_the_saddle": "Si–H 1.81 Å", "log10_prefactor": 12.7}, {"step": "SiH* → Si* + H*", "times": "2", "rev-vdW-DF2": [-0.28, 0.56, 7.5, 8.5, 9.2], "r²SCAN+rVV10": [-0.32, 0.56, 7.5, 8.5, 9.2], "optB88-vdW": [-0.27, 0.62, 6.9, 8.0, 8.8], "RPBE": [-0.26, 0.6, 7.1, 8.2, 8.9], "bonds_at_the_saddle": "Si–H 2.02 Å", "log10_prefactor": 13.5}, {"step": "2 H* → H2*", "times": "8/3", "values": "as above"}, {"step": "H2* → H2(g)", "times": "8/3", "values": "as above"}]}]}, "competing_reactions": {"fastest_steps_of_each_reactant_and_ligand": {"Ni(CH2CHCH2)2*": [{"step": "Ni(CH2CHCH2)2* → Ni(CH2CHCH2)* + CH2CHCH2*", "values": "as above"}, {"step": "Ni(CH2CHCH2)2* → Ni(CH2CHCH2)(CH2CHCH)* + H*", "rev-vdW-DF2": [-0.7, 1.21, 1.9, 3.8, 5.2], "r²SCAN+rVV10": [-0.88, 1.24, 1.6, 3.6, 5.0], "optB88-vdW": [-0.68, 1.21, 1.9, 3.8, 5.2], "RPBE": [-0.64, 1.26, 1.4, 3.4, 4.9], "bonds_at_the_saddle": "C–H 1.66 Å", "log10_prefactor": 14.5}, {"step": "Ni(CH2CHCH2)2* + H* → Ni(CH2CHCH2)* + CH3CHCH2*", "rev-vdW-DF2": [-1.08, 1.5, -2.4, 0.4, 2.3], "r²SCAN+rVV10": [-1.1, 1.76, -5.1, -1.9, 0.4], "optB88-vdW": [-1.05, 1.55, -2.9, 0.0, 2.0], "RPBE": [-1.13, 1.68, -4.3, -1.2, 0.9], "bonds_at_the_saddle": "Ni–C 2.15 Å, C–H 1.85 Å", "log10_prefactor": 13.6}, {"step": "Ni(CH2CHCH2)2* → Ni(CH2CHCH2)2(g)", "rev-vdW-DF2": [3.2, 3.2, -15.1, -9.3, -5.3], "r²SCAN+rVV10": [3.56, 3.56, -18.9, -12.4, -7.9], "optB88-vdW": [3.25, 3.25, -15.6, -9.7, -5.6], "RPBE": [1.78, 1.78, 0.0, 3.2, 5.3], "log10_prefactor": 18.9}], "Si3H8*": [{"step": "Si3H8* → SiH3SiHSiH3* + H*", "values": "as above"}, {"step": "Si3H8* → SiH3SiH2SiH2* + H*", "rev-vdW-DF2": [-1.22, 0.0, 12.4, 12.3, 12.2], "r²SCAN+rVV10": [-1.47, 0.0, 13.0, 13.1, 13.1], "optB88-vdW": [-1.14, 0.15, 10.6, 10.8, 10.9], "RPBE": [-1.12, 0.1, 11.1, 11.2, 11.3], "bonds_at_the_saddle": "Si–H 1.88 Å", "log10_prefactor": 12.3}, {"step": "Si3H8* → Si3H8(g)", "rev-vdW-DF2": [0.6, 0.6, 10.6, 11.6, 12.2], "r²SCAN+rVV10": [0.63, 0.63, 10.2, 11.3, 12.0], "optB88-vdW": [0.67, 0.67, 9.8, 10.9, 11.7], "RPBE": [-0.28, 0.0, 13.0, 13.1, 13.1], "log10_prefactor": 16.8}], "CH2CHCH2*": [{"step": "CH2CHCH2* → CH2CHCH* + H*", "values": "as above"}]}, "the_precursor_alone": {"about": "One dose and purge of the precursor on the clean face at 400 °C, in rev-vdW-DF2's simulation.", "gases_given_off_less_taken_up_per_nm2": {"C2H2(g)": 67, "H2(g)": 50, "Ni(CH2CHCH2)2(g)": -24, "CH3CHCH2(g)": 0.72, "CH3(g)": 0.027}, "left_on_each_nm2": {"Ni*": 7.8, "C2*": 3.5, "C*": 0.24}, "one_of_its_routes": "Ni(CH2CHCH2)2(g) → Ni* + 3 C2H2(g) + 2 H2(g)", "steps": [{"step": "Ni(CH2CHCH2)2(g) → Ni(CH2CHCH2)2*", "values": "as above"}, {"step": "Ni(CH2CHCH2)2* → Ni(CH2CHCH2)* + CH2CHCH2*", "values": "as above"}, {"step": "Ni(CH2CHCH2)* → Ni(CH2CHCH)* + H*", "rev-vdW-DF2": [-0.17, 1.23, 1.3, 3.3, 4.8], "r²SCAN+rVV10": [-0.31, 1.22, 1.5, 3.5, 4.9], "optB88-vdW": [-0.14, 1.3, 0.5, 2.7, 4.3], "RPBE": [-0.03, 1.38, -0.3, 2.1, 3.7], "bonds_at_the_saddle": "C–H 1.75 Å", "log10_prefactor": 14.2}, {"step": "Ni(CH2CHCH)* → Ni* + CH2CHCH*", "rev-vdW-DF2": [-0.07, 0.68, 5.5, 6.7, 7.6], "r²SCAN+rVV10": [-0.13, 0.59, 6.4, 7.5, 8.3], "optB88-vdW": [-0.06, 0.73, 5.0, 6.3, 7.3], "RPBE": [-0.12, 0.74, 4.9, 6.2, 7.2], "bonds_at_the_saddle": "Ni–C 2.69 Å", "log10_prefactor": 12.8}, {"step": "CH2CHCH2* → CH2CHCH* + H*", "values": "as above"}, {"step": "CH2CHCH* → CHCHCH* + H*", "times": "2", "values": "as above"}, {"step": "CHCHCH* → C2H2* + CH*", "times": "2", "values": "as above"}, {"step": "2 CH* → C2H2*", "values": "as above"}, {"step": "C2H2* → C2H2(g)", "times": "3", "values": "as above"}, {"step": "2 H* → H2*", "times": "2", "values": "as above"}, {"step": "H2* → H2(g)", "times": "2", "values": "as above"}]}, "by_thermodynamics": {"about": "Each reactant's most favourable overall reaction by itself or with the film, whatever its rate, among the calculated solids and this network's gases, by rev-vdW-DF2's free energy at 300 °C.", "Ni(CH2CHCH2)2": {"reaction": "13 NiSi(s) + Ni(CH2CHCH2)2(g) → 7 Ni2Si(s) + 6 SiC(s) + 5 H2(g)", "electronic energy, and free energy at 200, 300 and 400 °C with each gas at 1 bar, in eV": {"rev-vdW-DF2": [-2.92, -5.7, -6.09, -6.47], "r²SCAN+rVV10": [-3.6, -6.38, -6.77, -7.15], "optB88-vdW": [-3.31, -6.09, -6.49, -6.87], "RPBE": [-0.91, -3.69, -4.08, -4.46]}, "agreement": "The functionals agree on the sign at 300 °C, where they differ by up to 2.69 eV, or 46% of its mean size."}, "Si3H8": {"reaction": "3 NiSi(s) + Si3H8(g) → 3 NiSi2(s) + 4 H2(g)", "electronic energy, and free energy at 200, 300 and 400 °C with each gas at 1 bar, in eV": {"rev-vdW-DF2": [-0.84, -2.31, -2.58, -2.85], "r²SCAN+rVV10": [-1.04, -2.51, -2.78, -3.06], "optB88-vdW": [-0.44, -1.91, -2.18, -2.46], "RPBE": [-0.26, -1.73, -2.0, -2.28]}, "agreement": "The functionals agree on the sign at 300 °C, where they differ by up to 0.78 eV, or 33% of its mean size."}}, "decomposition_in_the_gas": {"method": "Single points in Gaussian bases in our DFT code, on PBE0-D3(BJ) structures, for the single steps that a search with the learned potential OrbMol-v2 found likeliest. Saddles have transition-state theory's rates, and bonds that break without one a ceiling, from rejoining at every collision. The rates are for 10 Pa of the vapour in 100 Pa of N2, and are forward ones alone, so less is lost where the products rejoin. Surfaces, chains and routes of several steps aren't counted, and can be far faster. Against 5 measured rates of silanes' and aluminium alkyls' eliminations at high pressure, the rates were off by a mean factor of 18.1 in ωB97M-V, 19.8 in PBE0-D3(BJ) and 86.0 in r²SCAN-D4. As free-energy barriers, in ωB97M-V, 8 differences between them of over 0.2 eV (0.68 on average) were 29% off, and 100% had the right sign. So ωB97M-V missed our pass mark (tenfold, with differences under 50% off and 85% right in sign). No transition metal's rate was checked, nor the slowing at low pressure. These rates aren't in the simulation.", "Ni(CH2CHCH2)2": {"fastest_at_400_°C": "Ni(CH2CHCH2)2 → Ni + CH2CHCH2CH2CHCH2", "doubts": ["Some of these results are doubtful; see the notes after them."], "log10 of a ceiling on the calculated channels' forward rate per second at 200, 300 and 400 °C": {"ωB97M-V": [-9.1, -4.5, -1.2], "PBE0-D3(BJ)": [-11.0, -6.0, -2.5], "r²SCAN-D4": [-18.6, -11.8, -7.0], "ωB97M(2)": [-25.7, -17.7, -12.1], "CCSD(T)": [-18.4, -12.1, -7.7]}, "notes_on_the_results": {"doubts": ["The fastest channel, Ni(CH2CHCH2)2 → Ni + CH2CHCH2CH2CHCH2, needs a change of spin, so its real rate may be lower by many powers of ten.", "ωB97M-V's energy of Ni(CH2CHCH2)2 → Ni + CH2CHCH2CH2CHCH2 is 84 kJ/mol below CCSD(T)'s 334 (both electronic), so the main value is unsure.", "The energy of Ni(CH2CHCH2)2 → Ni + CH2CHCH2CH2CHCH2 by ωB97M(2) lies 66 kJ/mol outside the other functionals' 250 to 357 (all electronic). Either side may be wrong."]}}, "Si3H8": {"fastest_at_400_°C": "Si3H8 → SiH3SiH + SiH4", "log10 of a ceiling on the calculated channels' forward rate per second at 200, 300 and 400 °C": {"ωB97M-V": [-6.4, -2.3, 0.6], "PBE0-D3(BJ)": [-8.8, -4.2, -1.2], "r²SCAN-D4": [-8.9, -4.2, -1.1], "ωB97M(2)": [-6.9, -2.7, 0.2], "CCSD(T)": [-7.0, -2.7, 0.2]}}}}, "simulated_growth": {"about": "Simulated every 25 °C. Growth is the metal's atoms a nm² in the last cycle, and counts from 0.15. It's unlimited, as in chemical vapour deposition, if it's over 30 or if a dose of the precursor by itself still deposits over a quarter as much after 200 to 1,900 s of it, on the shared steps, which lack any traps or routes that this cycle's add. That deposit may then still be changing, by tenfold or more. What one reactant deposits otherwise is named at about that share, and etching is a net loss of the metal. Such rates assume an endless supply of gas. Self-limited growth needn't be saturated, since the cycle may clear the residues that stop a reactant by itself. A window is where growth is self-limited, the metal's share of the deposit is within 9 at.% of the film's, the precursor doesn't go on depositing with its residues, and no foreign solid is named. One is named only if it's favoured at the end of every dose (in unlimited growth, of the precursor's), among the elements and the incomplete set of compounds, nearly all binary, that were calculated. The face also has to hold over one atom a nm² of each of its foreign elements, even if only in whole ligands, so a solid may be favoured within a window too. Of several, the one that gains most for each of its atoms is named, though another may be more stable. Where the cycles swing, and no solid passes that test in all of them, one that passes it in over half of them is named. Wherever growth passed those tests as self-limited, up to five cycles were also run with the precursor's dose 100 times as long, and likewise with that of any co-reactant with Al or Zn. The precursor's part of a deposit is its metal, and that co-reactant's is all the rest. Unless that part was then under 4.5 atoms a nm², or under 7.5 times the usual growth, whole runs followed with the dose 10 and 100 times as long, and one that swings gives its mean. A rise from one length to the next is steep if each usual dose's length adds over 0.15 atoms a nm², and over a quarter of the usual growth. Growth doesn't count as self-limited where that part passes 45 atoms a nm² (80 for the precursor on a metal, with a co-reactant of Si or B, or with one of Al or Zn where the precursor alone deposits under 0.15) with or after a steep rise, even if it then levels off. Where the hundredfold dose gave under 45, but over 13.5 and over 22.5 times the usual growth, a dose 1,000 times as long was run too, which counts only if its own rise is steep. All those runs start from the clean face, which a longer dose can poison sooner, so a rise can be missed. The amounts are given up to 400 °C, and not for the further runs. All four functionals put every checked deposition from a halide, a carbonyl or RuO4 too far uphill, by about half of its enthalpy's mean size, so a lack of growth, or etching, may be false even where they agree.", "doubt": "Any metal from the precursor by itself grows at this compound face's rates, though it would soon cover the face, so such growth may be false. The precursor's carbon has no sink in the model's main runs, so any that stays shuts the face, and limits the growth by assumption. A lack of deposition by the precursor alone, or a window's upper end, is therefore no sign that it's stable. In the other limit, if its carbon can also become graphite with no barrier, which may be too easy, the precursor alone first goes on depositing at 325 °C in rev-vdW-DF2. Only bare C atoms and chains become graphite, so any other fragments can jam the face, and delay that by over 100 K. Growth counts as self-limited at 350 to 375 °C in rev-vdW-DF2; 350 °C in r²SCAN+rVV10, but may not be saturated, since at up to 100 K less the deposit rises steeply with a longer dose. In rev-vdW-DF2 at 375 to 400 °C a dose converts or removes nearly all of the main solid in the one layer within reach, so with a deeper reach it might go on.", "rev-vdW-DF2": {"outcomes": {"50 to 200 °C": "no growth of NiSi, with solid C favoured", "225 °C": "self-limited growth, with solid C favoured", "250 to 275 °C": "self-limited growth, off the film's composition, with solid C favoured", "300 °C": "growth, off the film's composition, with solid C favoured; the deposit rises steeply with a longer dose of Ni(CH2CHCH2)2, to several layers", "325 °C": "growth, off the film's composition, with solid C favoured; the deposit rises steeply with a longer dose of Ni(CH2CHCH2)2, to several layers; the precursor by itself deposits more if its residues can form Ni3C (which is unstable to its elements at 300 °C, and so stands for an impure film)", "350 °C": "self-limited growth, off the film's composition, with solid C favoured; the precursor by itself deposits more if its residues can form Ni3C (which is unstable to its elements at 300 °C, and so stands for an impure film)", "375 °C": "self-limited growth, off the film's composition, with solid C favoured; a dose converts or removes nearly all of the main solid within reach, so the amounts may depend on that assumed depth; the precursor by itself deposits more if its residues can form Ni3C (which is unstable to its elements at 300 °C, and so stands for an impure film)", "400 to 525 °C": "unlimited growth, off the film's composition, with solid C favoured; a dose converts or removes nearly all of the main solid within reach, so the amounts may depend on that assumed depth; the precursor by itself deposits more if its residues can form Ni3C (which is unstable to its elements at 300 °C, and so stands for an impure film)", "550 to 650 °C": "unlimited growth, off the film's composition, with solid C favoured; the precursor by itself deposits more if its residues can form Ni3C (which is unstable to its elements at 300 °C, and so stands for an impure film)"}, "°C": [100, 150, 200, 250, 300, 350, 400], "Ni in a cycle": [0, 0, 0.044, 0.41, 2.6, 13, 48], "Si in a cycle": [0.013, 0, 0.044, 0.82, 5.2, 26, 96], "Ni from the precursor alone, with no sink for its carbon": [0, 0, 0, 0.03, 0.052, 0.97, 3.9], "the same if its residues can form solids": [0, 0, 0, 0.029, 0.52, 7.7, 51], "Ni from the precursor alone, if its residues can form solids, and its carbon graphite, with no barrier": [0, 0, 0, 0.029, 0.058, 1.5, 4.6], "atoms a nm² in a cycle with longer doses of Ni(CH2CHCH2)2": {"250 °C": {"times as long": [1, 10, 100], "Ni": [0.41, 1.7, 13], "Si": [0.82, 3.4, 27]}, "275 °C": {"times as long": [1, 10, 100, 1000], "Ni": [0.95, 5.6, 29, 68], "Si": [1.9, 11, 58, 140]}, "300 °C": {"times as long": [1, 10, 100], "Ni": [2.6, 17, 57], "Si": [5.2, 34, 110]}, "325 °C": {"times as long": [1, 10, 100], "Ni": [6.3, 41, 76], "Si": [13, 82, 150]}}, "C left in broken ligands by its first dose": [11, 17, 19, 19, 16, 7.7, 7.3], "at_200_°C_where_the_cycles_give_no_growth": {"left_on_each_nm2": {"SiCH2CHCH2*": 3.6, "CHCHCH*": 2.7, "CH2*": 0.42, "H*": 0.41}, "most_limiting_step": "CHCHCH* → C2H2* + CH*, in the dose and purge of Si3H8. Its barrier on the bare face is 1.60 eV. Made ten times faster both ways, it raises the growth a few cycles later from 0.044 to 0.12, the most of 14 tried that pile up no residue. Over the last 20 of 200 more cycles the mean growth is 0.12 with that haste, and 0.044 without."}}, "r²SCAN+rVV10": {"outcomes": {"50 °C": "no growth of NiSi", "75 to 200 °C": "no growth of NiSi, with solid C favoured", "225 °C": "self-limited growth, with solid C favoured", "250 to 300 °C": "self-limited growth, off the film's composition, with solid C favoured", "325 °C": "growth, off the film's composition, with solid C favoured; the deposit rises steeply with a longer dose of Ni(CH2CHCH2)2, to several layers", "350 °C": "self-limited growth, off the film's composition, with solid C favoured; a dose converts or removes nearly all of the main solid within reach, so the amounts may depend on that assumed depth", "375 to 400 °C": "unlimited growth, off the film's composition, with solid C favoured; a dose converts or removes nearly all of the main solid within reach, so the amounts may depend on that assumed depth", "425 to 525 °C": "unlimited growth, off the film's composition, with solid C favoured; a dose converts or removes nearly all of the main solid within reach, so the amounts may depend on that assumed depth; the precursor by itself deposits more if its residues can form Ni3C (which is unstable to its elements at 300 °C, and so stands for an impure film)", "550 to 650 °C": "unlimited growth, off the film's composition, with solid C favoured; the precursor by itself deposits more if its residues can form Ni3C (which is unstable to its elements at 300 °C, and so stands for an impure film)"}, "°C": [100, 150, 200, 250, 300, 350, 400], "Ni in a cycle": [0, 0, 0.034, 0.41, 3.0, 16, 47], "Si in a cycle": [0, 0, 0.018, 0.81, 6.1, 33, 94], "Ni from the precursor alone, with no sink for its carbon": [0, 0, 0.0072, 0.023, 0.046, 0.8, 2.5], "the same if its residues can form solids": [0, 0, 0.0072, 0.023, 0.03, 0.88, 8.7], "Ni from the precursor alone, if its residues can form solids, and its carbon graphite, with no barrier": [0, 0, 0.0072, 0.023, 0.029, 0.9, 3.6], "atoms a nm² in a cycle with longer doses of Ni(CH2CHCH2)2": {"250 °C": {"times as long": [1, 10, 100], "Ni": [0.41, 1.6, 11], "Si": [0.81, 3.3, 11]}, "275 °C": {"times as long": [1, 10, 100], "Ni": [1.1, 5.7, 24], "Si": [2.2, 11, 48]}, "300 °C": {"times as long": [1, 10, 100], "Ni": [3.0, 18, 39], "Si": [6.1, 36, 78]}, "325 °C": {"times as long": [1, 10, 100], "Ni": [7.5, 42, 69], "Si": [15, 83, 140]}}, "C left in broken ligands by its first dose": [11, 16, 18, 19, 17, 8.3, 8.1], "at_200_°C_where_the_cycles_give_no_growth": {"left_on_each_nm2": {"CH2*": 5.6, "SiCH2CHCH2*": 3.6, "H*": 2.6, "CHCHCH*": 1.2}, "most_limiting_step": "2 H* → H2*, in the dose and purge of Si3H8. Its barrier on the bare face is 1.52 eV. Made ten times faster both ways, it raises the growth a few cycles later from 0.033 to 0.071, the most of 17 tried that pile up no residue. Over the last 20 of 200 more cycles the mean growth is 0.06 with that haste, and 0.032 without."}}, "optB88-vdW": {"outcomes": {"50 to 75 °C": "no growth of NiSi", "100 to 225 °C": "no growth of NiSi, with solid C favoured", "250 to 275 °C": "self-limited growth, off the film's composition, with solid C favoured", "300 °C": "growth, off the film's composition, with solid C favoured; the deposit rises steeply with a longer dose of Ni(CH2CHCH2)2, to several layers", "325 °C": "growth, off the film's composition, with solid C favoured; the deposit rises steeply with a longer dose of Ni(CH2CHCH2)2, to several layers; the precursor by itself deposits more if its residues can form Ni3C (which is unstable to its elements at 300 °C, and so stands for an impure film)", "350 °C": "growth, off the film's composition, with solid SiC favoured; the deposit rises steeply with a longer dose of Ni(CH2CHCH2)2, to several layers; the precursor by itself deposits more if its residues can form Ni3C (which is unstable to its elements at 300 °C, and so stands for an impure film)", "375 °C": "growth, off the film's composition, with solid C favoured; a dose converts or removes nearly all of the main solid within reach, so the amounts may depend on that assumed depth; the deposit rises steeply with a longer dose of Ni(CH2CHCH2)2, to several layers; the precursor by itself deposits more if its residues can form Ni3C (which is unstable to its elements at 300 °C, and so stands for an impure film)", "400 to 500 °C": "unlimited growth, off the film's composition, with solid C favoured; a dose converts or removes nearly all of the main solid within reach, so the amounts may depend on that assumed depth; the precursor by itself deposits more if its residues can form Ni3C (which is unstable to its elements at 300 °C, and so stands for an impure film)", "525 to 650 °C": "unlimited growth, off the film's composition, with solid C favoured; the precursor by itself deposits more if its residues can form Ni3C (which is unstable to its elements at 300 °C, and so stands for an impure film)"}, "°C": [100, 150, 200, 250, 300, 350, 400], "Ni in a cycle": [0.0055, 0, 0.026, 0.34, 1.8, 9.1, 37], "Si in a cycle": [0.027, 0, 0.026, 0.68, 3.5, 18, 75], "Ni from the precursor alone, with no sink for its carbon": [0, 0, 0, 0.022, 0.091, 1.1, 4.9], "the same if its residues can form solids": [0, 0, 0, 0.019, 0.1, 5.2, 32], "Ni from the precursor alone, if its residues can form solids, and its carbon graphite, with no barrier": [0, 0, 0, 0.022, 0.092, 1.2, 6.2], "atoms a nm² in a cycle with longer doses of Ni(CH2CHCH2)2": {"250 °C": {"times as long": [1, 10, 100], "Ni": [0.34, 1.3, 8.3], "Si": [0.68, 1.6, 17]}, "275 °C": {"times as long": [1, 10, 100, 1000], "Ni": [0.73, 3.6, 25, 68], "Si": [1.4, 7.2, 50, 140]}, "300 °C": {"times as long": [1, 10, 100], "Ni": [1.8, 11, 58], "Si": [3.5, 22, 120]}, "325 °C": {"times as long": [1, 10, 100], "Ni": [4.5, 29, 75], "Si": [9.0, 58, 150]}, "350 °C": {"times as long": [1, 10, 100], "Ni": [9.1, 58, 100], "Si": [18, 120, 210]}, "375 °C": {"times as long": [1, 10, 100], "Ni": [19, 74, 190], "Si": [37, 150, 380]}}, "C left in broken ligands by its first dose": [11, 14, 19, 19, 16, 7.7, 7.0], "at_225_°C_where_the_cycles_give_no_growth": {"left_on_each_nm2": {"SiCH2CHCH2*": 3.6, "CHCHCH*": 2.6, "H*": 0.6, "CH2*": 0.31}, "most_limiting_step": "CHCHCH* → C2H2* + CH*, in the dose and purge of Si3H8. Its barrier on the bare face is 1.67 eV. Made ten times faster both ways, it raises the growth a few cycles later from 0.13 to 0.28, the most of 13 tried that pile up no residue. Over the last 20 of 200 more cycles the mean growth is 0.28 with that haste, and 0.13 without."}}, "RPBE": {"outcomes": {"50 °C": "no growth of NiSi", "75 to 300 °C": "no growth of NiSi, with solid C favoured", "325 to 350 °C": "self-limited growth, off the film's composition, with solid C favoured", "375 °C": "unlimited growth, off the film's composition, with solid C favoured", "400 °C": "unlimited growth, off the film's composition, with solid C favoured; the precursor by itself deposits more if its residues can form Ni3C (which is unstable to its elements at 300 °C, and so stands for an impure film)", "425 °C": "unlimited growth, off the film's composition, with solid C favoured", "450 to 475 °C": "unlimited growth, with solid C favoured", "500 to 550 °C": "unlimited growth, with solid C favoured; the precursor by itself deposits more if its residues can form Ni3C (which is unstable to its elements at 300 °C, and so stands for an impure film)", "575 to 650 °C": "unlimited growth, off the film's composition, with solid C favoured; the precursor by itself deposits more if its residues can form Ni3C (which is unstable to its elements at 300 °C, and so stands for an impure film)"}, "°C": [100, 150, 200, 250, 300, 350, 400], "Ni in a cycle": [0, 0, 0, 0, 0.017, 0.65, 1.7], "Si in a cycle": [0, 0.016, 0, 0, 0.034, 1.3, 3.1], "Ni from the precursor alone, with no sink for its carbon": [0, 0, 0, 0, 0, 0.099, 1.4], "the same if its residues can form solids": [0, 0, 0, 0, 0, 0.11, 1.9], "Ni from the precursor alone, if its residues can form solids, and its carbon graphite, with no barrier": [0, 0, 0, 0, 0, 0.25, 3.7], "still_changing_in_the_last_cycle": "50 to 75 and 125 °C", "C left in broken ligands by its first dose": [2.5, 5.3, 9.2, 8.4, 8.1, 7.1, 1.7], "at_300_°C_where_the_cycles_give_no_growth": {"left_on_each_nm2": {"Si*": 13, "CHCHCH*": 2.5, "C2*": 0.084, "C*": 0.058}, "most_limiting_step": "CHCHCH* → C2H2* + CH*, in the dose and purge of Si3H8. Its barrier on the bare face is 1.78 eV. Made ten times faster both ways, it raises the growth a few cycles later from 0.017 to 0.32, the most of 18 tried that pile up no residue. Over the last 20 of 200 more cycles the mean growth is 0.32 with that haste, and 0.017 without."}}, "rev-vdW-DF2, if every adsorbate crowds every other": {"50 to 100 °C": "no growth of NiSi", "125 to 300 °C": "no growth of NiSi, with solid C favoured", "325 to 350 °C": "self-limited growth, off the film's composition, with solid C favoured", "375 °C": "unlimited growth, off the film's composition", "400 to 575 °C": "no growth of NiSi", "600 to 650 °C": "unlimited growth, off the film's composition, with solid C favoured"}}, "one_simulated_cycle": {"about": "Cycle 12 of rev-vdW-DF2's simulation at 300 °C, on each nm². Only the largest amounts are given.", "doses": [{"dose": "Ni(CH2CHCH2)2", "gases_given_off_less_taken_up": {"C2H2(g)": 5.2, "H2(g)": 3.5, "Ni(CH2CHCH2)2(g)": -2.6}, "left_after_its_purge": {"Si*": 6.2, "CHCHCH*": 2.5, "SiCH2CHCH2*": 1.6, "C*": 0.18, "H*": 0.097}, "change_in_solids": {"NiSi2(s)": 2.6, "NiSi(s)": 0.032}}, {"dose": "Si3H8", "gases_given_off_less_taken_up": {"H2(g)": 8.6, "C2H2(g)": 2.5, "Si3H8(g)": -1.7}, "left_after_its_purge": {"Si*": 13, "CHCHCH*": 2.3, "C2H2*": 0.22, "C*": 0.17, "CH*": 0.065, "C2*": 0.051}, "change_in_solids": {"NiSi2(s)": 0.032, "NiSi(s)": -0.032}}]}, "simulated_window_up_to_400_°C": {"rev-vdW-DF2": "none", "r²SCAN+rVV10": "none", "optB88-vdW": "none", "RPBE": "none", "agreement": "No functional has one.", "rev-vdW-DF2, if every adsorbate crowds every other": "none", "self-limited growth, without the window's other conditions": {"rev-vdW-DF2": "225 to 275 and 350 to 375 °C", "r²SCAN+rVV10": "225 to 300 and 350 °C", "optB88-vdW": "250 to 275 °C", "RPBE": "325 to 350 °C"}}}